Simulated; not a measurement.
{"formula": "CsNaTcO4", "space_group": "I-4", "property": "magnetic ground state among collinear orders", "method": {"name": "r²SCAN+rVV10", "program": "dft", "known_error": "On insulators without a U in our tests, it told rightly whether a magnet has a net moment or is an antiferromagnet in 124 of 135, missed measured ordered moments by 0.4 μB on average, and gave an order to 9 of 22 that really have none. Its competing phases and elements may have used any of our builds. Put on one zero, their energies agreed within 0.13 meV per atom in nine of ten, but about one magnetic run in fifty ended in another state."}, "notes": ["The moments are spins alone, and a site's is that within a sphere whose radius is about 0.4 of its atom's shortest bond. That holds only a third to three quarters of a 4d or 5d ion's spin.", "Without a U, the gap in r²SCAN+rVV10 of a compound with moments on an open d shell can be several times too narrow."], "caution": "Some of these results are doubtful; see the notes after them.", "values": {"magnetic_order": "antiferromagnetic", "kind_of_order_is_decided_in_this_method": false, "net_moment_μB_per_formula_unit": 0.0, "site_moments_μB": {"Tc": [0.4, -0.4], "O": [0.06, -0.06]}, "list_of_orders": [{"order": "the ground state's order (spins opposed in half of the Tc–Tc pairs at 6.09 Å and all at 6.32 Å)", "energy_meV_per_magnetic_atom": -0.4}, {"order": "spins opposed in half of the Tc–Tc pairs at 6.09 Å and half at 6.32 Å", "energy_meV_per_magnetic_atom": 0.0}, {"order": "parallel spins", "energy_meV_per_magnetic_atom": 0}, {"order": "spins opposed in all of the Tc–Tc pairs at 6.09 Å and none at 6.32 Å", "energy_meV_per_magnetic_atom": 0.8}]}, "structure": {"cell": {"a": 6.324, "c": 8.264}, "sites": [["Cs", "2a", 0, 0, 0], ["Na", "2b", 0, 0, 0.5], ["Tc", "2c", 0, 0.5, 0.25], ["O", "8g", 0.1075, 0.2841, 0.3573]], "relaxed_in": "r²SCAN+rVV10", "starting_structure": "a calculated one from the Alexandria database"}, "ground_state": {"method": "r²SCAN+rVV10", "program": "dft", "energy_above_hull_meV_per_atom": 109}, "notes_on_the_results": {"notes": ["By their coarse meshes of k-points, the list's energies can be several meV off.", "The magnetic order is undecided, since the lowest states are too close to rank with confidence. One of them has a net moment of 1.0 μB per formula unit, and the values are for another. Spins are opposed in half of the Tc–Tc pairs at 6.09 Å and in all at 6.32 Å. The spins form alternating (110) layers, 4.5 Å apart. With its spins parallel, the net moment is 1.00 μB per formula unit, which counts the spin outside the spheres too.", "This is the lowest state found from eight collinear starts. The list's distances and energies, per Tc, are from rougher runs with fewer k-points, on the structure relaxed from parallel spins. With the full k-points, and relaxed only where that promised a gain, this state lies 0.4 meV per Tc below parallel spins. Relaxing this order promised next to no gain, so its structure is the one to which the parallel start relaxed. The gap depends on the order: in r²SCAN+rVV10 and on the same k-points, another state, with a net moment of 1.0 μB per formula unit, has a gap that is 0.11 eV narrower. The list leaves out the state without moments, which lies at +323."]}}